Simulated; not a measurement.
{"formula": "Rb3Pr2SmO6", "space_group": "C2/m", "property": "effective masses", "method": {"name": "r²SCAN without spin–orbit coupling or phonons, as the bare bands' conductivity masses, averaged over each edge's carriers at 300 K", "program": "Our DFT code and BoltzTraP2 26.3.1"}, "notes": ["A carrier's mass is the harmonic mean over directions.", "The distance to the next band is the least at one k-point, among the states within 0.1 eV of the edge.", "Real 4f levels, which are left out, can lie within the gap, and then take the place of a band edge.", "Coordinates of k are in the reciprocal axes of the conventional cell.", "The remaining notes are on the crystal's structure and ground state.", "Pr and Sm are calculated as trivalent, with their 4f electrons held in the core, so those moments and levels are left out. Their PAW files are pslibrary's, regenerated with an added f projector that was set by agreement with VASP.", "Pr's filled 4f level can really lie above the anions' bands, and narrow the gap greatly. Sm's empty 4f level may really lie below the conduction band, and narrow the gap.", "The gap in r²SCAN is usually too narrow, unless a real 4f level lies inside it."], "caution": "Some of these results are doubtful; see the notes after them.", "structure": {"cell": {"a": 6.323, "b": 10.952, "c": 6.892, "beta": 107.8}, "sites": [["Rb", "2a", 0, 0, 0], ["Rb", "4g", 0, 0.3343, 0], ["Pr", "4h", 0, 0.1667, 0.5], ["Sm", "2d", 0, 0.5, 0.5], ["O", "4i", 0.2342, 0, 0.6826], ["O", "8j", 0.2241, 0.3367, 0.6826]], "relaxed_in": "r²SCAN", "starting_structure": "a calculated one from the Alexandria database"}, "values": {"electron_mass_mₑ": 0.62, "electron_masses_by_direction_mₑ": {"at 3° from [10−1]": 0.63, "across that direction": 0.62}, "electron_density_of_states_mass_mₑ": 1.3, "effective_density_of_conduction_states_at_300_K_per_cm3": 3.8e+19, "conduction_bottom_at": "zone-boundary point k = (0, 1, 0)", "distance_to_the_next_conduction_band_eV": 0.72, "hole_mass_mₑ": 3.5, "hole_masses_by_direction_mₑ": {"at 11° from a": 2.6, "along b": 3.3, "at 11° from the normal to the ab plane": 5.7}, "hole_density_of_states_mass_mₑ": 12, "effective_density_of_valence_states_at_300_K_per_cm3": 9.8e+20, "valence_top_at": "Γ", "distance_to_the_next_valence_band_eV": 0.0}, "ground_state": {"method": "r²SCAN", "program": "our DFT code", "energy_above_hull_meV_per_atom": 2, "magnetic_order_without_4f_moments": "none"}, "notes_on_the_results": {"notes": ["Two bands meet at the valence top, to within 5 meV.", "The interpolation failed our checks on a uniform k-mesh of 240 points, so these masses are from one of 648, with any finer points near the band edges."], "on_the_method": {"known_error": "We have no test on bands as narrow as its holes', whose masses depend strongly on the functional, and whose real carriers often hop as small polarons."}}, "run_times": {"this_property": ["Our DFT code, r²SCAN single point with band energies, 10 runs (12 atoms, 45 k-points): from 9 s (bands at 77 k-points) to 40 s (bands at 320 k-points) on 16 vCPUs (Intel Xeon), summing to 4.0 min.", "BoltzTraP2, band interpolation and Boltzmann transport (12 atoms, 9 bands, 595 irreducible k-points): 6 s on 4 vCPUs (AMD EPYC).", "BoltzTraP2, band interpolation and Boltzmann transport (12 atoms, 9 bands, 1,673 irreducible k-points): 27 s on 32 vCPUs (Intel Xeon).", "Together these used 78 vCPU-minutes."]}}